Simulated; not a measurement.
{"formula": "Sr2LaCu3O6", "space_group": "P4/mmm", "property": "a calculation that gave no result", "of": {"calculation": "magnetocrystalline anisotropy", "settings": {"functional": "r2SCAN", "self-consistent": false}}, "method": {"name": "magnetocrystalline anisotropy, for the crystal as relaxed in r²SCAN+U (U = 3 eV on Cu)", "program": "dft"}, "notes": ["The remaining notes are on the crystal's structure and ground state.", "In our tests on ten oxides and oxychlorides of divalent Cu, the gap in r²SCAN with a U missed measured ones by 0.4 eV on average, and was from 1.0 too narrow to 0.4 too wide.", "r²SCAN+U can choose the wrong magnetic order, or give one to a crystal that really has none."], "structure": {"cell": {"a": 3.847, "c": 11.712}, "sites": [["Sr", "2g", 0, 0, 0.3044], ["La", "1a", 0, 0, 0], ["Cu", "1d", 0.5, 0.5, 0.5], ["Cu", "2h", 0.5, 0.5, 0.1567], ["O", "2h", 0.5, 0.5, 0.3458], ["O", "4i", 0, 0.5, 0.1377]], "relaxed_in": "r²SCAN+U (U = 3 eV on Cu)", "starting_structure": "a calculated one from the Alexandria database"}, "ground_state": {"method": "r²SCAN+U", "program": "dft", "energy_above_hull_meV_per_atom": 36, "magnetic_order": "antiferromagnetic"}, "notes_on_the_results": {"notes": ["The anisotropy is not settled, since the spins' response to spin–orbit coupling could not be solved in second variation. Self-consistent runs, which don't need that response, weren't made."]}, "run_times": {"this_calculation": ["r²SCAN single point with force-theorem magnetic anisotropy, stopped by an error (24 atoms, 36 k-points, spin-polarised): 26 s on 16 vCPUs (AMD EPYC).", "r²SCAN single point, 2 runs (24 atoms, spin-polarised): 25 s (36 k-points) and 44 s (75 k-points) on 4 vCPUs.", "pymatgen, Ewald sums of magnetic dipoles: 1 s on 4 vCPUs (AMD EPYC).", "Together these used 12 vCPU-minutes."]}}